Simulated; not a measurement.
{"formula": "MgWO4", "space_group": "Pbcn", "property": "orbital make-up of the electronic states", "method": {"name": "r²SCAN, with Löwdin's projections of the states", "program": "our DFT code", "known_error": "In our tests on 61 crystals, our DFT code and VASP agreed within 0.05 eV on a centre and 1 point on a share nine times in ten, but another choice of orbitals often changes a share by 10 to 60% of itself, and typically moves a centre by 0.1 eV, or by 0.3 for an early metal's d and 0.7 for a metal's p."}, "notes": ["Our DFT code projects the states on free atoms' orbitals, made orthogonal by Löwdin's method, and our own script averages over energy, so counts and shares are approximate.", "A shell's centre is the mean energy of the middle 80% of its filled states, over all its element's atoms, and its marks are the means around their 10% and 90% points. Its count includes its share of the bonds, so a formally empty shell has one too.", "What a shell has below the lowest energy that is counted, as in the 2s bands of N, O and F, is left out, so its count can be short.", "Energies are from the valence-band top, and states are counted down to −12 eV. A shell may have gaps between its marks, so its centre is a mean and needn't be a level. Weight in a distant band can pull a mark far out, and the centre too.", "The shares of the highest filled and the lowest empty state are means over any states that are degenerate with them. Those within 0.3 eV can differ, since a flatter band nearby can outweigh that state.", "The rest of the states lies in shells that aren't named, such as most elements' outer s, or in no orbital, as between the atoms. Most metals' empty p shells aren't projected on, so their neighbours' counts and shares take in part of that weight.", "These states are calculated without spin–orbit coupling, which would split W 5d.", "The remaining notes are on the crystal's structure and ground state.", "In a wide-gap oxide of Ti, V, Nb, Ta, Mo or W, the gap in r²SCAN is typically 0 to 15% below the measured edge of absorption, by our tests."], "caution": "The crystal's structure or ground state is in some doubt; see the notes after the results.", "values": {"filled_shells": {"W 5d": {"electrons_per_atom": 3.0, "centre_eV": -4.34, "lower_mark_eV": -5.9, "upper_mark_eV": -2.2}, "O 2p": {"electrons_per_atom": 5.0, "centre_eV": -2.54, "lower_mark_eV": -5.2, "upper_mark_eV": -0.6}}, "shares_within_0.3_eV_of_the_valence_band_top_percent": {"O 2p": 97, "W 5d": 1, "the rest": 1}, "shares_within_0.3_eV_of_the_conduction_band_bottom_percent": {"W 5d": 68, "O 2p": 27, "the rest": 5}, "shares_of_the_highest_filled_state_percent": {"O 2p": 98, "W 5d": 1, "the rest": 1}, "shares_of_the_lowest_empty_state_percent": {"W 5d": 70, "O 2p": 25, "the rest": 5}}, "structure": {"cell": {"a": 4.691, "b": 5.733, "c": 9.952}, "sites": [["Mg", "4a", 0, 0, 0], ["W", "4c", 0, 0.3546, 0.25], ["O", "8d", 0.1941, 0.2765, 0.0953], ["O", "8d", 0.2425, 0.0484, 0.3258]], "relaxed_in": "r²SCAN", "starting_structure": "a calculated one from the Alexandria database"}, "ground_state": {"method": "r²SCAN", "program": "our DFT code", "energy_above_hull_meV_per_atom": 49, "magnetic_order": "none"}, "notes_on_the_results": {"notes": ["The remaining notes are on the crystal's structure and ground state.", "The crystal lies 49 meV per atom above another structure of this formula, a measured one (COD 9013903) in space group P2/c."]}, "run_times": {"this_property": ["Our DFT code, r²SCAN single point with density of states (24 atoms, 90 k-points, 720-point k-mesh for the density of states): 32 s on 16 vCPUs (AMD EPYC)."]}}